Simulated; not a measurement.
{"property": "XPS core-level shifts at a defect", "host": "germanium", "formula": "Ge", "space_group": "Fd-3m", "defect": "an interstitial H next to an interstitial O", "symbol": "H_i–O_i(+1)", "charge": 1, "series": ["Core-level shifts of O in germanium", "Core-level shifts of the host's atoms around an interstitial guest next to an interstitial H in germanium"], "method": "Every value is calculated by DFT, and not measured, in the plane-wave PAW program VASP 6.6.1. The cell has 216 sites, on the measured lattice (at 298 K, doi:10.1107/S0021889875010965), with one mean-value k-point, a cutoff of 410 eV, a finer grid for the density than usual and the PAW files Ge_GW, H and O. The Ge that gets a hole has Ge_d_GW instead, whose d shell is in the valence, both with the hole and without, but not in the relaxation or the table of atoms. The start is the lowest state of this charge in an earlier search of many sites, shapes and spins, in r²SCAN and HSE06. Its relaxation is in the meta-GGA r²SCAN, as a closed shell. That state's bonds, charges and core levels are used to choose at most three atoms, within 5.5 Å of the defect. On that structure, r²SCAN, the screened hybrid HSE06 and the GGA PBEsol give each one's binding energy as the difference of two total energies (ΔSCF), without and with a whole core hole. Its electron leaves the cell, the valence electrons relax, and the atoms and the other core electrons are held. The hole has no spin, and there is no spin–orbit coupling. Such an energy holds a constant of the PAW file, so only its shift is given, from a reference in the same supercell. Our own code aligns each cell with the perfect one by its far atoms' core levels, and takes out the potential of a charged defect's images, as Kumagai and Oba's point charges (Phys. Rev. B 89, 195205) in the crystal's calculated static permittivity. Bader charges are from critic2, with the smooth valence density summed in the whole density's basins, so they can differ from all-electron ones. The warm-ups start from neutral atoms' density, which in a charged cell draws a harmless warning from VASP's mixer (BRMIX).", "definitions": "A positive shift is to a higher binding energy. It's that between two peaks of one sample, with one Fermi level, in the limit of few defects. A defect that moves the Fermi level also moves all the peaks together, which isn't counted. A charged defect's own potential is counted, with no screening by free carriers or by a nearby defect of the other sign. The initial-state part is from the Kohn–Sham core level in the ground state, and the screening part is the rest, which is negative where the electrons screen the hole better than at the reference. The final state is the one that an SCF with a closed shell reached, and there are no satellites, widths or intensities. Few atoms lie beside a dilute defect, so a shift doesn't show that its peak could be seen. A small v is a vacancy.", "lab_check": "This method missed its lab check, whose mark was a mean miss of 25%. On 36 shifts of a host's atom with one or two known bonds changed, r²SCAN's mean miss was 0.63 eV, or 56% of the measured shifts' mean size (59% in HSE06 and 52% in PBEsol). Of the 34 that were measured at 0.3 eV or more, it gave 33 the right sign and 1 almost no shift, but it gave the smaller shift of Si–H in silicon the wrong sign. All are lines of O, C, Si, Ge or As, so no metal's line was checked, and none was measured at a lone defect in a bulk crystal. They are of the same bond at a surface, at an interface or in a film, where its strain, screening and charge differ. Our shift was too large in 13 of the 14 where our defect was charged (mostly O–H), and too small in 15 of the 22 where it was neutral. On 6 shifts between two forms of a guest, mostly in heavily doped or implanted samples, r²SCAN's mean miss was 2.55 eV (89%), with every sign right. Most of that miss is from two shifts in SiO₂ between forms of opposite charge, which it made about 2.5 times too large.", "known_error": "In our tests in r²SCAN, a cell about twice as large moved 35 shifts at 16 charged defects by a mean 0.02 eV (1.5% of their mean size) and at most 0.08, and 12 shifts at 6 neutral ones by a mean 0.04 eV (6%) and at most 0.15, at a deep defect in silicon. A cutoff of 600 eV with harder PAW files for the light elements moved 20 shifts by a mean 0.01 eV (0.7%). Like atoms' core levels in the perfect cells differ by up to 0.04 eV, and mostly by under 0.01, so a shift of under 0.1 eV means little. Searching 61 defects again, with three times the random moves, found a lower state at 7 of their 183 stable charges (4%).", "notes": ["H has no core level.", "With one k-point, atoms that should be alike beside a deep defect in silicon can differ in their places and shifts, and the most shifted of them is the one given. This host's narrow gap probably gives it the same error."], "lines": [{"line": "O 1s", "atom": "O1", "which": "the defect's own O", "neighbours_in_r²SCAN": "1 H at 0.98 Å and 2 Ge at 1.91 Å", "Bader_charge_in_r²SCAN_e": -1.27, "against": "the line of O_i(0) in the same crystal", "shift_eV": {"r²SCAN": 2.86, "HSE06": 2.92, "PBEsol": 2.63}, "agreement_between_methods": "The three methods agree on the sign. They span 0.29 eV, or 10% of their mean size.", "parts_in_r²SCAN_eV": {"initial_state": 2.33, "screening": 0.53}, "alignment_and_images_included_in_r²SCAN_eV": 0.16, "reference_sites_in_r²SCAN": [{"neighbours": "2 Ge at 1.79 Å", "Bader_charge_e": -1.22}]}, {"line": "Ge 2p", "atom": "Ge3", "which": "the Ge whose bonds the defect changes most, or one of several such, which is on or near a site of its own, 1.9 Å from the nearest part of the defect", "neighbours_in_r²SCAN": "1 O at 1.91 Å and 3 Ge at 2.42 to 2.44 Å", "Bader_charge_in_r²SCAN_e": 0.41, "against": "the line of Ge in the perfect crystal", "shift_eV": {"r²SCAN": 0.83, "HSE06": 0.87, "PBEsol": 0.72}, "agreement_between_methods": "The three methods agree on the sign. They span 0.15 eV, or 19% of their mean size.", "parts_in_r²SCAN_eV": {"initial_state": 0.65, "screening": 0.18}, "alignment_and_images_included_in_r²SCAN_eV": 0.17, "reference_sites_in_r²SCAN": [{"neighbours": "4 Ge at 2.45 Å", "Bader_charge_e": 0.0}]}], "structure_in_r²SCAN": {"shape": "One O lies between the sites, with 1 H at 0.98 Å and 2 Ge at 1.91 Å. One H lies between the sites, with 1 O at 0.98 Å and 6 Ge at 2.38 to 2.74 Å. Those two atoms are 0.98 Å apart. Of the host's other atoms, these have drawn apart: Ge–Ge from 2.45 to 3.66 Å.", "largest_force_eV_per_Å": 0.03, "triplet_above_the_closed_shell_at_this_structure_and_k_point_eV": 0.73, "nearest_and_most_shifted_atoms": {"columns": "atom, x, y and z (Å from the defect's middle), Bader charge (e), and initial-state shift (eV; Ge 2p and O 1s) from its own site in the perfect crystal, or for one of the defect's own atoms from its reference. The initial-state shifts of Ge are rough here, with the d shell frozen, which has moved them by up to 0.6 eV, or more than their size", "rows": ["O1 -0.345 0.345 0.000 -1.27 +2.33", "H2 0.346 -0.345 0.000 +0.61 –", "Ge3 -1.780 -0.331 -1.061 +0.41 +0.62", "Ge4 0.327 1.779 1.064 +0.41 +0.62", "Ge5 1.549 0.080 2.317 -0.03 +0.17", "Ge6 -0.082 -1.555 -2.315 -0.03 +0.17", "Ge7 2.788 -1.351 0.715 -0.03 +0.33", "Ge8 1.348 -2.792 -0.712 -0.03 +0.33", "Ge9 1.483 2.981 -0.700 -0.01 +0.14", "Ge10 -2.983 -1.486 0.703 -0.01 +0.14", "Ge11 -2.917 1.484 -2.181 -0.02 +0.22", "Ge12 -1.488 2.913 2.184 -0.02 +0.22", "Ge13 2.780 1.437 -2.101 +0.01 +0.27", "Ge14 -1.440 -2.784 2.105 +0.01 +0.27", "Ge15 1.355 0.028 -3.538 +0.01 +0.26", "Ge16 -0.032 -1.358 3.541 +0.01 +0.26"]}, "references": {"O_i(0)": "One O lies between the sites, with 2 Ge at 1.79 Å. Of the host's other atoms, these have drawn apart: Ge–Ge from 2.45 to 3.36 Å."}, "primitive_cell_Å": ["0.0000 2.8289 -2.8289", "-2.8285 -2.8288 0.0000", "0.0000 2.8289 2.8289"], "supercell_matrix": [[3, 6, 3], [3, 0, 3], [3, 0, -3]], "nearest_image_Å": 17}, "run_times": ["r²SCAN relaxation in VASP, with core levels and a triplet's single point (218 atoms): 2,188 s on 16 vCPUs (AMD EPYC).", "r²SCAN relaxation of the perfect cell in VASP, with core levels (216 atoms): 403 s on 16 vCPUs (AMD EPYC).", "r²SCAN relaxation in VASP, with no result: 1,777 s on 16 vCPUs (Intel Xeon).", "r²SCAN relaxation in VASP, with core levels and a triplet's single point (217 atoms): 1,812 s on 32 vCPUs (AMD EPYC).", "r²SCAN single point in VASP, and its Bader charges in critic2, 3 runs (216 to 218 atoms): 897 to 1,190 s each on 16 vCPUs (AMD EPYC).", "r²SCAN single points without a core hole and with each, in VASP, from a semilocal warm-up, 4 runs (216 to 218 atoms): 807 to 1,552 s each on 16 vCPUs (AMD EPYC, Intel Xeon).", "HSE06 single point without a core hole, in VASP, from a semilocal warm-up, 5 runs (216 to 218 atoms): 1,335 to 2,965 s each on 16 vCPUs (AMD EPYC, Intel Xeon).", "HSE06 single point with a core hole, in VASP, from a semilocal warm-up, 4 runs (216 to 218 atoms): 1,741 to 2,816 s each on 16 vCPUs (AMD EPYC).", "PBEsol single points without a core hole and with each, in VASP, from a semilocal warm-up, 4 runs (216 to 218 atoms): 379 to 967 s each on 16 vCPUs (AMD EPYC).", "PBEsol single point without a core hole, in VASP, from a semilocal warm-up (216 atoms): 180 s on 16 vCPUs (AMD EPYC)."]}